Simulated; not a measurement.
{"formula": "MgAg5Au6", "space_group": "Cmmm", "property": "optical response and colour of a metal", "method": {"name": "r²SCAN", "program": "dft", "known_error": "In our tests on 21 metals, its reflectance near 633 nm missed the measured one by 4 percentage points in the median, but by 19 to 28 in copper, TiN and AuAl₂, and in an earlier test by 38 in VN."}, "notes": ["The spectrum is that of independent particles, without local fields or spin–orbit coupling. The free electrons' damping isn't calculated, but taken as 0.1 eV. The transitions between bands are smeared by 0.1 eV, and their lifetimes, which would smooth peaks and dips, are left out.", "A reflectance is a flat surface's at normal incidence, and the colour is that of its mirror reflection in daylight. They and ε are means over polarisations. The film is free-standing and has that mean ε, and the sunlight is AM1.5G. The sphere is far smaller than the wavelength, and a value for a range is a mean over photon energy.", "r²SCAN puts the filled d bands of Ag and Au too high, so any transitions from them begin too low, in a true metal by some tenths of an eV.", "The lowest plasmon is taken as the first energy at which ε₁ rises through zero with an ε₂ under 2, or under 5 if that zero is sharp."], "values": {"unscreened_plasma_energy_of_free_electrons_eV": 7.94, "least_unscreened_plasma_energy_over_polarisations_eV": 7.53, "polarisation_of_plasmon_and_onset": "none, as they are those of the mean ε", "lowest_plasmon_eV": null, "interband_onset_eV": null, "reflectance_percent": {"450 nm": 56, "550 nm": 80, "633 nm": 89, "650 nm": 90}, "permittivity_at_633_nm": {"ε1": -15, "ε2": 4.0}, "interband_ε2": {"0.5 eV": 49, "0.75 eV": 14, "1 eV": 8.3, "1.25 eV": 7.5, "1.5 eV": 6.5, "2 eV": 3.1, "3 eV": 5.5, "5 eV": 4.5}, "plasmonic_quality_−ε1/ε2_at_633_nm": 3.9, "colour_CIELAB": {"L*": 91, "a*": 1, "b*": 20, "C*": 20}, "sunlight_absorbed_by_an_opaque_piece_percent": 17, "daylight_through_a_10_nm_film_percent": 52, "width_of_hyperbolic_range_eV": 0.0, "absorption_of_a_small_sphere_in_water_um2_per_um3": {"400 to 700 nm": 33, "700 to 1350 nm": 1.2}, "mean_interband_ε2_from_800_to_2500_nm": 13}, "structure": {"cell": {"a": 4.102, "b": 12.383, "c": 8.189}, "sites": [["Mg", "2a", 0, 0, 0], ["Ag", "2d", 0, 0, 0.5], ["Ag", "4i", 0, 0.3322, 0], ["Ag", "4j", 0, 0.3341, 0.5], ["Au", "4l", 0, 0.5, 0.2426], ["Au", "8n", 0, 0.1653, 0.249]], "relaxed_in": "r²SCAN", "starting_structure": "a calculated one from the Alexandria database"}, "ground_state": {"method": "r²SCAN", "program": "dft", "energy_above_hull_meV_per_atom": 10, "magnetic_order": "none"}, "notes_on_the_results": {"notes": ["The free electrons' plasma energy is 7.94 eV (8.1 along a, 8.2 along b and 7.5 along c). The mean ε₁ first rises through zero at 6.40 eV, but with an ε₂ of 3.1 that is too damped to count as a plasmon. With such a loss a zero counts only if its width is under a fifth of its energy, and this one's width is more than that energy. The mean ε has no plasmon up to 22 eV.", "Up to 8 eV, the mean ε₂ of the transitions between bands has a local peak of 5.7 at 3.2 eV. It is already over 1 at 0.3 eV, the lowest energy that is looked at, so no onset is given.", "At 633 nm, depending on the polarisation, it reflects 91% along a, 91% along b and 84% along c, a contrast of 7 points.", "The absorption of a small sphere of it in water has no strong, clear peak between 0.5 and 5 eV, but rises to 85 μm² per μm³ by 5 eV. The sphere's plasmon needs ε₁ near −3.5 and a small ε₂.", "From 6.17 eV to 6.56 eV, ε₁ is negative for one polarisation and positive for another. But to count as hyperbolic it has to be larger in size than ε₂ in both, and no such range is 0.05 eV wide. Within that stretch it comes nearest at 6.36 eV, where ε is −0.09 + 3.0i along a, −0.12 + 3.0i along b and 0.13 + 3.3i along c."]}, "run_times": {"this_property": ["r²SCAN single point with independent-particle optics (12 atoms, 288 k-points, 144-point k-mesh for the optics, 175 bands, k·p interpolation between the k-points): 2.2 min on 4 vCPUs (AMD EPYC)."]}}